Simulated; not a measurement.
{"film": "amorphous Zn₂SiO₄", "guest": "Ge", "method": "Plane-wave PAW DFT in our DFT code, at Γ, in fixed periodic cells with one added atom of the guest. Many starts were proposed by a learned potential, and r²SCAN found every structure here, with a cutoff of 330 eV, coarse grids and a held total spin. Energies are single points at those structures, with a free spin and the program's search for lower electronic states, in r²SCAN, r²SCAN+rVV10 and PBEsol at 570 eV, and in HSE06 and DD-PBE0 at 510 eV. (The cutoffs are smooth, and the program's warnings quote their upper ends, 10% higher.) Another method may prefer another site, spin or path than r²SCAN's. DD-PBE0 is PBE0 with 1/ε∞ of exact exchange, here 0.32. A full shell with a wide gap was tested for a magnetic state only in r²SCAN. There is no spin–orbit coupling, and no thermal or zero-point term. A cell's highest filled and lowest empty Kohn–Sham levels are given where they lie at the guest, shifted for its images, which can put them outside the gap.", "cells": "The film is modelled by 5 periodic cells, with no surface, which were chosen from 8 for a low energy and a wide gap. They were quenched from the melt, with springs to keep hot anions from pairing: 5 by the learned potential NEP89, under 1 GPa, at a median of about 8 K/ps. The learned potential PET-MAD-S 1.6 then annealed each briefly and kept whichever of 320 or more local disturbances lowered it, and r²SCAN+rVV10 relaxed it to zero stress. This record uses 2 of them.", "check_against_measurements": "We found no measured energy of solution or charge level to check these against. Ten ions' bonds in silica, two silicate glasses and As₂Se₃ were a mean of 3.7% from those in X-ray absorption, and mostly too long, which missed our mark of 3%. The measured ions have compensating charges nearby, which these lack, and six are in a glass of another composition.", "known_errors": "Cells scatter by a median 0.14 eV, and in 10 trials another seed's first search moved the stablest energy by a mean of 0.15 eV (each about 6% of a typical one), and at worst by 0.65 eV. In cells four times as large, 9 energies at charge +1 moved by a mean of 0.02 eV (about 1%), 16 at +2 by 0.10 eV (2%), and 10 at higher charges by 0.25 eV (5%), and at worst by 0.53 eV. About a tenth of charged sites have a potential that is centred away from the guest, and can be further off. VASP's r²SCAN, at the same structures, differed from 21 energies of solution by a mean of 0.04 eV (1.5%). A search twice as hard found a site over 0.1 eV lower for 16 of 81 charges, and ended that much higher for 3. Real films have rarer and deeper sites, and other defects, than a few small cells do, and their density may differ.", "film_alone": {"atoms_in_a_cell": {"O": 64, "Si": 16, "Zn": 32}, "density_g_per_cm3": 4.56, "r²SCAN_permittivity_at_Γ_as_a_median_of_three_cells": {"static": 9.92, "optical": 3.15}, "gap_at_Γ_eV": {"r²SCAN": 2.85, "r²SCAN+rVV10": 2.79, "PBEsol": 2.27, "HSE06": 4.15, "DD-PBE0": 5.62}}, "definitions": "An energy of solution is that of moving one atom from its own crystal (diamond-type Ge, relaxed in each semilocal method on a dense mesh), or from the vacuum, to the lowest site found in a cell. Any electrons go to or from the middle of that method's gap. A real contact sets another Fermi level, and each eV higher adds the charge × 1 eV, so a negative energy needn't mean that the metal dissolves. A charge is the whole cell's, and needn't be the guest's oxidation state. Its images are corrected by Kumagai and Oba's scheme. Charges from 0 to +4 were tried. A learned potential relaxed over 100 starts in a cell, in its voids and its bonds, and at each charge r²SCAN relaxed the lowest few and some others. In cell 1 r²SCAN also started from low sites found there for Cu, Zn and W. In cell 2 r²SCAN also started from low sites found there for Ir, Pt and Co. The guest replaces no atom, so a slow reaction with the film could end lower. A charge has values only if r²SCAN leaves no loose electron, hole or spin in the film in at least half of the cells, though the film's own bonds may take up or give a pair of electrons. A level under 0 or over the gap lies in a band. Two of the film's atoms count as bonded up to 0.33 Å over their covalent radii's sum, unless both are Si, Ge, B or P and they share two or more N, O or C neighbours. A bond is listed as broken or made only if their distance also changes by over 0.5 Å, and a metal's contacts with metals, Si or Ge aren't listed.", "references'_moments_μB": {"the_free_atom": 2.0}, "methods_agree_on": {"the_stablest_charge": true, "the_sign_from_its_crystal": true, "the_sign_from_the_free_atom": true}, "charges_with_no_value": {"+1": "In r²SCAN an electron lies in the film, away from the guest, in most or all of the cells.", "+3": "In r²SCAN an electron lies in the film, away from the guest, in most or all of the cells."}, "doubts": ["Some of these results are doubtful; see the notes after them."], "notes_on_the_results": {"doubts": ["At charge 0 in cell 2, in r²SCAN, r²SCAN+rVV10, PBEsol, HSE06 and DD-PBE0, an electron lies in the film, away from the guest.", "At charge 0 in cell 2, the program questions the state or energy in HSE06 and DD-PBE0 (gap_may_close).", "At charge 0, the cells' sites rank quite differently in PBEsol and DD-PBE0 than in r²SCAN, so the mean there is probably too high, and its levels unsure."]}, "run_times": ["the guest's starting places, by geometry alone, 2 runs: 8 s each on 4 vCPUs (AMD EPYC 9755).", "relaxations with a learned potential, and not DFT, 20 runs (113 atoms): 5 to 18 s each on one shared H100.", "relaxations at each charge, in r²SCAN at the searches' cutoff, in our DFT code, 2 runs (113 atoms): 108 to 127 s each on one H100.", "relaxations at each charge, in r²SCAN at the searches' cutoff, in our DFT code, 11 runs (113 atoms): 115 to 1,047 s each on 4 vCPUs (AMD EPYC 9755).", "relaxations of the film with the guest taken out, in r²SCAN at the searches' cutoff, in our DFT code, 7 runs (112 atoms): 190 to 878 s each on 4 vCPUs (AMD EPYC 9755).", "single points in r²SCAN, with the search for lower states, in our DFT code, 7 runs (112 atoms): 62 to 280 s each on 8 vCPUs (AMD EPYC 9755).", "single points in r²SCAN, then r²SCAN+rVV10, then PBEsol, with the search for lower states, in our DFT code, 10 runs (112 to 113 atoms): 65 to 219 s each on 8 vCPUs (AMD EPYC, AMD EPYC 9755).", "single points in HSE06, then DD-PBE0, with the search for lower states, in our DFT code, 2 runs (112 atoms): 13 to 15 s each on one H200.", "single points in HSE06, then DD-PBE0, with the search for lower states, in our DFT code, 8 runs (113 atoms): 15 to 57 s each on one H100.", "the free atom in r²SCAN, in our DFT code (1 atoms): 193 s on 8 vCPUs (AMD EPYC).", "the free atom in r²SCAN+rVV10, in our DFT code (1 atoms): 156 s on 8 vCPUs (AMD EPYC).", "the free atom in PBEsol, in our DFT code (1 atoms): 48 s on 8 vCPUs (AMD EPYC).", "the free atom in HSE06, in our DFT code (1 atoms): 116 s on 8 vCPUs (AMD EPYC).", "the free atom in DD-PBE0, in our DFT code (1 atoms): 157 s on 8 vCPUs (AMD EPYC 9755).", "the guest's own crystal, relaxed in r²SCAN, in our DFT code (2 atoms): 9 s on 8 vCPUs (AMD EPYC).", "the guest's own crystal, relaxed in r²SCAN+rVV10, in our DFT code (2 atoms): 16 s on 8 vCPUs (AMD EPYC).", "the guest's own crystal, relaxed in PBEsol, in our DFT code (2 atoms): 8 s on 8 vCPUs (AMD EPYC)."]}